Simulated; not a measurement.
{"formula": "MnPS3", "space_group": "P-31m", "property": "Bader charges", "method": {"name": "r²SCAN+rVV10, with Bader's analysis of the density", "program": "our DFT code", "known_error": "In our tests on over 100 crystals, our DFT code's and VASP's mean charges of an element differed by 0.01 e in the median, and by about 0.3 e at most, in perchlorates, where our DFT code's match a calculation with all the electrons."}, "notes": ["A Bader charge is not an oxidation state: in a salt it's usually smaller, and in an alloy it also counts how the atoms share the space.", "Our own script averages the atoms' charges, and gives any maximum of the density on a bond between two like atoms of a non-metal or metalloid to those atoms.", "The remaining notes are on the crystal's structure and ground state.", "Without a U, the gap in r²SCAN+rVV10 of a compound with moments on an open d shell can be several times too narrow.", "r²SCAN+rVV10 can choose the wrong magnetic order, or give one to a crystal that really has none."], "values": {"mean_charges_e": {"Mn": 1.26, "P": 1.29, "S": -0.85}, "mean_basin_volumes_Å3": {"Mn": 11.6, "P": 10.8, "S": 26.6}}, "structure": {"cell": {"a": 6.029, "c": 6.502}, "sites": [["Mn", "2c", "1/3", "2/3", 0], ["P", "2e", 0, 0, 0.169], ["S", "6k", 0.3257, 0, 0.2486]], "relaxed_in": "r²SCAN+rVV10", "starting_structure": "a calculated one from the Open Quantum Materials Database"}, "ground_state": {"method": "r²SCAN+rVV10", "program": "our DFT code", "energy_above_hull_meV_per_atom": 0, "magnetic_order": "antiferromagnetic"}, "run_times": {"this_property": ["Our DFT code, r²SCAN+rVV10 single point with Bader charges (20 atoms, 108 k-points, spin-polarised): 29 s on 16 vCPUs (Intel Xeon)."]}}